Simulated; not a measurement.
{"formula": "Y2Rh5AgGe2", "space_group": "P4/mbm", "property": "optical response and colour of a metal", "method": {"name": "r²SCAN", "program": "dft", "known_error": "In our tests on 21 metals, its reflectance near 633 nm missed the measured one by 4 percentage points in the median, but by 19 to 28 in copper, TiN and AuAl₂, and in an earlier test by 38 in VN."}, "notes": ["The spectrum is that of independent particles, without local fields or spin–orbit coupling. The free electrons' damping isn't calculated, but taken as 0.1 eV. The transitions between bands are smeared by 0.1 eV, and their lifetimes, which would smooth peaks and dips, are left out.", "A reflectance is a flat surface's at normal incidence, and the colour is that of its mirror reflection in daylight. They and ε are means over polarisations. The film is free-standing and has that mean ε, and the sunlight is AM1.5G. The sphere is far smaller than the wavelength, and a value for a range is a mean over photon energy.", "The lowest plasmon is taken as the first energy at which ε₁ rises through zero with an ε₂ under 2, or under 5 if that zero is sharp. The strongest peak of energy loss can lie far higher. Over 8 eV ε₁ often grazes zero, so the plasmon can be many eV wide, and another zero could have counted. Its energy hasn't been tested against measurement."], "values": {"unscreened_plasma_energy_of_free_electrons_eV": 3.49, "least_unscreened_plasma_energy_over_polarisations_eV": 2.85, "polarisation_of_plasmon_and_onset": "along c", "lowest_plasmon_eV": 12.49, "interband_onset_eV": null, "reflectance_percent": {"450 nm": 47, "550 nm": 58, "633 nm": 61, "650 nm": 61}, "permittivity_at_633_nm": {"ε1": -4.4, "ε2": 25}, "interband_ε2": {"0.5 eV": 47, "0.75 eV": 35, "1 eV": 31, "1.25 eV": 26, "1.5 eV": 30, "2 eV": 24, "3 eV": 11, "5 eV": 7.7}, "plasmonic_quality_−ε1/ε2_at_633_nm": 0.17, "colour_CIELAB": {"L*": 80, "a*": 0, "b*": 10, "C*": 10}, "sunlight_absorbed_by_an_opaque_piece_percent": 43, "daylight_through_a_10_nm_film_percent": 24, "width_of_hyperbolic_range_eV": 0.0, "absorption_of_a_small_sphere_in_water_um2_per_um3": {"400 to 700 nm": 17, "700 to 1350 nm": 4.4}, "mean_interband_ε2_from_800_to_2500_nm": 32}, "structure": {"cell": {"a": 9.743, "c": 3.557}, "sites": [["Y", "4g", 0.1737, 0.6737, 0], ["Rh", "2c", 0, 0.5, 0.5], ["Rh", "8j", 0.0681, 0.2106, 0.5], ["Ag", "2a", 0, 0, 0], ["Ge", "4g", 0.3744, 0.8744, 0]], "relaxed_in": "r²SCAN", "starting_structure": "a calculated one from the Alexandria database"}, "ground_state": {"method": "r²SCAN", "program": "dft", "energy_above_hull_meV_per_atom": 67, "magnetic_order": "none"}, "notes_on_the_results": {"notes": ["The free electrons' plasma energy is 3.49 eV (2.8 across c and 4.5 along c). The plasmon is given for light polarised along c, where the crystal conducts best. That polarisation's ε₁ first rises through zero at 1.30 eV, but with an ε₂ of 24 that is too damped to count as a plasmon. The lowest zero that is sharp, or has little loss, is the plasmon at 12.49 eV.", "For light polarised along c, the ε₂ of the transitions between bands is already over 1 at 0.3 eV, the lowest energy that is looked at, so no onset is given. A clear window, in which it stays under 1 just above the plasmon, is looked for only where the plasmon lies under 5 eV.", "At 633 nm, depending on the polarisation, it reflects 58% across c and 66% along c, a contrast of 8 points.", "The absorption of a small sphere of it in water has no strong, clear peak between 0.5 and 5 eV, but rises to 62 μm² per μm³ by 5 eV. The sphere's plasmon needs ε₁ near −3.5 and a small ε₂.", "From 2.94 eV to 4.41 eV, ε₁ is negative for one polarisation and positive for another, and that is the widest of several such stretches. But to count as hyperbolic it has to be larger in size than ε₂ in both, and no such range is 0.05 eV wide. Within that stretch it comes nearest at 3.60 eV, where ε is 2.3 + 10i across c and −3.7 + 12i along c."]}, "run_times": {"this_property": ["r²SCAN single point with independent-particle optics (20 atoms, 192 k-points, 96-point k-mesh for the optics, 328 bands, k·p interpolation between the k-points): 7.3 min on 4 vCPUs (Intel Xeon)."]}}